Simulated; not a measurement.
{"formula": "CuMg2(PO4)2", "space_group": "P-1", "property": "lattice thermal conductivity", "of": {"temperature_K": 600}, "method": {"name": "the phonons' Boltzmann equation with three-phonon, four-phonon and isotope scattering but none by spins, and wave-like tunnelling between branches, on forces from r²SCAN", "program": "The DFT code, phono3py 4.13 and FourPhonon 1.3, with our own scripts for the force constants", "known_error": "In our test of r²SCAN near 300 K on 44 crystals that are bonded in three dimensions, it lay typically 13% above single crystals' measured values and 50% above polycrystals', and one in ten was off by a factor of 2. None of those was a metal or a magnet, or held hydrogen."}, "notes": ["The crystal is taken as perfectly ordered, and any mixing of its elements on one kind of site, as in a solid solution, would usually lower the conductivity, and greatly if their masses differ widely.", "The conductivity is a mean over directions, for the perfect lattice as it is at 0 K, whether or not that survives to this temperature.", "The force constants were fitted to the forces in 142 randomly displaced supercells, with Born charges found by perturbation theory with PBEsol+U, on the crystal as relaxed in that, with a U of 7 eV on Cu.", "The forces are those of the ferromagnetic state that was calculated, at 0 K. Heat that the spins carry is left out, and so is their scattering of phonons. That scattering would lower the lattice's part, above all where the spins are disordered. In our test at 300 K, MnF₂, MnO and MnTe, and NiO and Fe₂O₃ with a U, came out at 0.7 to 1.4 times their measured conductivities, but Cr₂O₃ at 3.4 times.", "The strongest bonds set the cubic forces' share, which says little of a loosely held atom.", "The carriers' medians are weighted by the heat that each mode carries, and that of the free path needn't be the product of the other two. These medians follow whichever modes still carry the heat, so more scattering can raise them.", "Branches are counted from the lowest at each wavevector.", "The phonons' mesh has 693 wavevectors, and a listed mode's share of the heat is that of all its equivalent wavevectors together. The modes nearest Γ also stand for the longer waves that the mesh misses, so their shares, and those of the lowest frequencies, depend on the mesh.", "Tunnelling between branches is in the conductivity, and is left out of the shares of the heat and of the medians.", "An element's sites are numbered in the order in which the structure lists them.", "The heat capacity and the diffusivity too are the vibrations' alone.", "Wavevectors q are in the reciprocal axes of the conventional cell.", "The remaining notes are on the crystal's structure and ground state.", "r²SCAN can choose the wrong magnetic order, or give one to a crystal that really has none."], "caution": "The crystal's structure or ground state is in some doubt; see the notes after the results.", "values": {"conductivity_W_per_m_K": 5.9, "conductivity_by_axis_W_per_m_K": {"a": 7.1, "b": 5.9, "c": 5.1}, "principal_conductivities_W_per_m_K": [4.5, 5.9, 7.2], "isotopically_pure_conductivity_W_per_m_K": 5.9, "conductivity_in_100_nm_grains_W_per_m_K": 4.5, "conductivity_by_axis_within_one_100_nm_grain_W_per_m_K": {"a": 5.5, "b": 4.4, "c": 4.0}, "frequency_below_which_heat_is_carried_in_100_nm_grains_cm-1": {"50%": 101, "90%": 263}, "percent_of_heat_by_the_lowest_three_branches_in_100_nm_grains": 65, "lattice_thermal_diffusivity_mm2_per_s": 1.8, "isochoric_heat_capacity_MJ_per_m3_K": 3.26, "heat_carriers": {"median_free_path_nm": 18, "median_speed_km_per_s": 3.3, "median_lifetime_ps": 4.8, "percent_of_heat_capacity_that_carries_half_the_heat": 1.1}, "frequency_below_which_heat_is_carried_cm-1": {"50%": 84, "90%": 228}, "percent_of_heat_by_frequency_cm-1": {"0 to 50": 23, "50 to 100": 37, "100 to 150": 18, "150 to 200": 9, "200 to 250": 5, "250 to 300": 2, "300 to 350": 1, "over 350": 5}, "percent_of_heat_by_branch": {"1": 27, "2": 26, "3": 20, "4": 6, "5": 4, "6": 3, "7 to 39": 15}, "modes_that_carry_the_most_heat": [{"branch": 2, "at": "q = (1/11, 0, 0)", "equivalent_wavevectors": 2, "frequency_cm-1": 28, "speed_km_per_s": 4.1, "lifetime_ps": 47, "percent_of_heat": 2.0}, {"branch": 3, "at": "q = (1/11, 1/9, 0)", "equivalent_wavevectors": 2, "frequency_cm-1": 56, "speed_km_per_s": 6.7, "lifetime_ps": 15, "percent_of_heat": 1.9}, {"branch": 2, "at": "q = (0, 0, 1/7)", "equivalent_wavevectors": 2, "frequency_cm-1": 33, "speed_km_per_s": 4.4, "lifetime_ps": 30, "percent_of_heat": 1.8}, {"branch": 1, "at": "q = (0, 1/9, 0)", "equivalent_wavevectors": 2, "frequency_cm-1": 28, "speed_km_per_s": 3.5, "lifetime_ps": 50, "percent_of_heat": 1.7}, {"branch": 3, "at": "q = (1/11, 0, 0)", "equivalent_wavevectors": 2, "frequency_cm-1": 53, "speed_km_per_s": 7.8, "lifetime_ps": 11, "percent_of_heat": 1.6}, {"branch": 2, "at": "q = (1/11, 1/9, 0)", "equivalent_wavevectors": 2, "frequency_cm-1": 27, "speed_km_per_s": 3.3, "lifetime_ps": 50, "percent_of_heat": 1.5}, {"branch": 1, "at": "q = (0, 0, 1/7)", "equivalent_wavevectors": 2, "frequency_cm-1": 25, "speed_km_per_s": 3.3, "lifetime_ps": 42, "percent_of_heat": 1.4}, {"branch": 3, "at": "q = (0, 1/9, 0)", "equivalent_wavevectors": 2, "frequency_cm-1": 49, "speed_km_per_s": 6.3, "lifetime_ps": 12, "percent_of_heat": 1.4}], "heat_capacity_weighted_anharmonic_linewidth_percent_of_frequency": 2.7, "cubic_forces_at_classical_thermal_displacements_percent_of_harmonic": 19, "four_phonon_percent_of_heat_carrying_phonons_scattering": 11, "tunnelling_percent_of_conductivity": 9}, "structure": {"cell": {"a": 4.836, "b": 5.248, "c": 6.42, "alpha": 71.35, "beta": 86.95, "gamma": 68.59}, "sites": [["Cu", "1a", 0, 0, 0], ["Mg", "2i", 0.2849, 0.2459, 0.3082], ["P", "2i", 0.3604, 0.3538, 0.7745], ["O", "2i", 0.1491, 0.6606, 0.6621], ["O", "2i", 0.2377, 0.2232, -0.0041], ["O", "2i", 0.3312, 0.6402, 0.1724], ["O", "2i", 0.399, 0.1586, 0.6316]], "relaxed_in": "r²SCAN", "starting_structure": "a calculated one from the Open Quantum Materials Database"}, "ground_state": {"method": "r²SCAN", "program": "dft", "energy_above_hull_meV_per_atom": 0, "magnetic_order": "ferromagnetic", "kind_of_order_is_decided_in_this_method": false}, "notes_on_the_results": {"notes": ["The direction of the lowest principal value lies 21° from the normal to a and b.", "The conductivity would be 12% higher without four-phonon scattering, and unchanged in the relaxation-time approximation.", "Our own correction for the longest sound waves, which phono3py's mesh samples poorly, gives 12% of the conductivity.", "The grains' walls are taken to scatter every phonon. The conductivity in grains includes 0.53 W/(m K) of tunnelling, which was calculated again with the walls' scattering added to the modes' widths. The values by axis within one grain include tunnelling.", "Tunnelling isn't calculated again for the mean values without four-phonon scattering and with one isotope of each element, but is held at 0.52 W/(m K).", "By the fitted force constants, the lowest optical mode at Γ is 133 cm⁻¹, with 68% of its kinetic energy on Cu and 22% on O (16% on O1); and the lowest mode of the waves that double the cell, at q = (0, 0, 1/2), is 72 cm⁻¹, with 37% of its kinetic energy on O (13% on O2 and 11% on O3), 29% on Cu, 19% on P and 16% on Mg. A mode can be low because its atoms are heavy, so these shares needn't show which atom is held most loosely.", "A separate calculation of its harmonic spectrum, by frozen waves, found no imaginary mode at its own wavevectors.", "The remaining notes are on the crystal's structure and ground state.", "The magnetic order is undecided, since the lowest states are too close to rank with confidence.", "The gap depends on the order: in r²SCAN and on the same k-points, another state, with opposed spins and no net moment, has a gap that is 0.07 eV wider.", "Without a U, the gap in r²SCAN of a compound with moments on an open d shell can be several times too narrow."]}, "run_times": {"this_property": ["Drawing of randomly displaced supercells: 2 s on 4 vCPUs (AMD EPYC).", "r²SCAN single point, 146 runs (spin-polarised): from 9 s (39 atoms, 12 k-points) to 46 s (65 atoms, 3×3×3 k-mesh) on 16 vCPUs (AMD EPYC), summing to 44 min.", "PBEsol+U single point, 4 runs (13 atoms, spin-polarised): from 9 s (48 k-points, light settings) to 14 s (75 k-points) on 4 vCPUs (AMD EPYC), summing to 45 s.", "PBEsol+U single point (13 atoms, 280 k-points, spin-polarised): 15 s on 16 vCPUs (AMD EPYC).", "PBEsol+U search for the lowest filling of the orbitals, 2 runs (13 atoms, 18 k-points, spin-polarised, light settings): 6 to 8 s each on 4 vCPUs (AMD EPYC).", "PBEsol+U relaxation (13 atoms, 75 k-points, spin-polarised, 6 steps): 13 s on 16 vCPUs (AMD EPYC).", "PBEsol+U single point with band energies, 3 runs (13 atoms, 280 k-points, spin-polarised): from 11 s (bands at 15 k-points) to 23 s (bands at 227 k-points) on 16 vCPUs (AMD EPYC), summing to 54 s.", "PBEsol+U DFPT permittivity and Born charges with their ground state (13 atoms, 120 k-points, further k-points of its own for the field's response, spin-polarised): 34 s on 16 vCPUs (AMD EPYC).", "phono3py and FourPhonon, phonon Boltzmann transport with three-phonon scattering and randomly sampled four-phonon processes, after a fit of force constants to given forces (13 atoms, 693 three-phonon q-points): 12 min on 16 vCPUs (AMD EPYC).", "Together these used 16 vCPU-hours."]}}